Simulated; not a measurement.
{"material": "amorphous Si₈₉C₁₁ at 2.490 g/cm³", "family": "covalent amorphous films", "design": {"base": "Si", "second": "C", "second_percent": 11, "third": null, "third_percent": 0, "fourth": null, "fourth_percent": 0, "packing": 105}, "nominal_atomic_percent": {"C": 11.0, "Si": 89.0}, "method": "One cell of this glass, which learned potentials quenched from the melt and DFT then relaxed. One cell's values scatter about the glass's. Springs hindered gas molecules from forming while it was hot, and where there is Si they also hinder any O from bonding to C or H. The density is an input. So fast a quench leaves far more dangling bonds than a real film has, and the composition may really crystallise or unmix. VASP then calculated the cells in r²SCAN+rVV10 at one k-point, without spin. A cell counts as relaxed if no force is over 0.15 eV/Å. A learned potential proposes how the ions follow a strain or a field, and directions in which it slides are pinned. That can leave one cell's modulus a fifth too high. The moduli are Voigt's averages, an upper bound. Neighbours are counted within 0.4 Å of the sum of their covalent radii but not across four-membered rings, and their means are over the atoms other than hydrogen. The mean bond length averages each kind of bond's median, and leaves out bonds to hydrogen. The formation energy is from the elements' crystals and molecules, whose runs had their own cutoff and k-meshes, with no correction. The electrons' responses are plain r²SCAN's. The spectrum is of independent electrons on a finer mesh, with the empty bands raised by HSE06's shift. The index is at 633 nm, from ε∞ in a finite field, with that spectrum's dispersion. A defect's absorption can pull a cell's index below √ε∞.", "check_against_measurements": {"summary": "Against measurements on deposited films, at their measured densities, this method's mean error, and its root-mean-square error in a change, were: Young's modulus 15% high and 31% (9 cases, and 4 with no value); index 31% high and 76% (10 cases, and 7 with no value); dielectric constant κ 4% low and 23% (13 cases, and 1 with no value). Over amorphous materials of all sorts, they were 1% high and 2% for 50 bond lengths, and 1% high and 13% for 53 coordination numbers. The index did no better than predicting no change. No formation energy or thermal conductivity was compared.", "properties": {"Young's modulus": {"bar": "missed, with an error in a change of 31%, against a bar of 22% and 143% for predicting no change", "least_change_taken_as_resolved": "37%"}, "dielectric constant κ": {"bar": "missed, with an error in a change of 23%, against a bar of 15% and 40% for predicting no change", "least_change_taken_as_resolved": "27%"}, "mean bond length": {"bar": "missed, with an error in a change of 2.7% among films, against a bar of 2% and 22% for predicting no change", "least_change_taken_as_resolved": "4%"}, "mean coordination number": {"bar": "missed, with an error in a change of 13% (15% among films), against a bar of 10% and 69% for predicting no change", "least_change_taken_as_resolved": "17%"}}, "failed": {"refractive index": "an error in a change of 76%, against a bar of 3.5% and 18% for predicting no change"}}, "atoms_in_the_cell": {"C": 11, "Si": 89}, "density_g_per_cm3": 2.49, "youngs_modulus_gpa": 137.722, "mean_coordination": 4.0, "mean_bond_length_angstrom": 2.254, "formation_energy_ev_per_atom": 0.241, "pressure_gpa": 0.736, "bulk_modulus_gpa": 87.601, "shear_modulus_gpa": 55.624, "hse06_gap_between_levels_at_gamma_ev": 0.25, "failures": ["It gave no response to a field. Its gap in r²SCAN is under 0.25 eV, which is too narrow for a finite field."], "structure_from_the_learned_potential": {"cubic_cell_side_angstrom": 12.062, "positions_angstrom": {"C": [[0.06, 3.695, 10.185], [6.29, 2.909, 1.747], [11.69, 4.108, 1.133], [11.402, 1.223, 11.776], [9.069, 3.066, 10.665], [2.194, 11.945, 11.006], [2.176, 2.567, 0.29], [4.209, 2.161, 9.967], [7.956, 0.569, 0.121], [9.346, 2.394, 1.809], [4.812, 0.586, 0.282]], "Si": [[10.242, 10.271, 1.423], [6.763, 9.788, 2.227], [8.964, 9.456, 11.65], [9.562, 6.799, 2.099], [2.928, 4.303, 0.511], [0.315, 2.896, 11.892], [1.077, 5.116, 1.805], [2.99, 9.144, 8.682], [7.534, 11.254, 10.967], [3.268, 3.424, 9.008], [0.729, 2.111, 6.776], [4.303, 9.936, 5.434], [6.127, 1.613, 3.136], [4.994, 6.454, 7.841], [11.773, 7.108, 11.016], [3.365, 7.617, 10.506], [7.239, 8.184, 5.568], [5.675, 7.255, 9.923], [9.362, 8.888, 6.14], [5.121, 6.222, 2.824], [7.884, 8.032, 1.098], [4.623, 1.792, 5.031], [11.164, 8.01, 5.057], [8.532, 5.251, 3.499], [2.938, 6.915, 3.48], [2.683, 8.349, 5.239], [0.486, 0.47, 10.36], [1.662, 10.766, 0.308], [1.918, 4.868, 3.985], [6.654, 6.104, 4.611], [10.388, 8.697, 9.995], [10.676, 2.05, 7.689], [0.727, 5.397, 9.79], [3.042, 10.442, 2.186], [8.475, 1.189, 2.997], [10.956, 3.035, 2.547], [4.168, 0.798, 8.648], [1.208, 7.461, 1.937], [3.315, 1.36, 11.438], [10.414, 3.632, 9.453], [8.537, 4.619, 11.651], [2.228, 0.401, 7.281], [10.276, 11.039, 5.877], [8.23, 11.489, 1.646], [2.317, 1.786, 2.052], [5.82, 7.038, 0.759], [6.697, 8.168, 7.929], [6.317, 5.343, 11.106], [6.029, 11.925, 7.641], [4.097, 3.382, 6.718], [4.812, 4.076, 1.949], [9.086, 7.834, 8.247], [5.221, 10.951, 11.539], [8.858, 0.679, 5.155], [1.898, 4.042, 6.151], [2.869, 7.23, 7.235], [10.022, 11.89, 8.007], [1.19, 10.379, 7.722], [0.685, 9.664, 5.526], [5.075, 9.808, 7.639], [10.357, 4.22, 4.557], [11.156, 8.364, 2.717], [3.231, 11.988, 5.251], [2.945, 5.316, 10.424], [9.617, 5.511, 7.95], [11.531, 10.686, 9.282], [4.266, 0.37, 2.059], [11.19, 5.851, 6.106], [5.912, 4.842, 6.506], [3.41, 3.17, 3.521], [7.88, 3.97, 7.436], [7.897, 0.237, 8.917], [7.993, 3.746, 1.738], [1.481, 11.225, 3.927], [6.634, 0.113, 5.415], [11.8, 11.925, 1.0], [3.492, 11.053, 9.97], [6.34, 1.678, 0.282], [6.368, 10.027, 4.487], [1.564, 8.389, 11.898], [5.809, 2.995, 10.51], [0.325, 0.992, 2.917], [10.572, 5.557, 0.412], [9.502, 1.727, 12.018], [1.064, 5.743, 7.488], [1.049, 2.497, 9.09], [4.808, 9.244, 1.068], [9.267, 2.775, 6.011], [7.752, 2.559, 9.367]]}}, "structure_relaxed_by_dft": {"cubic_cell_side_angstrom": 12.062, "positions_angstrom": {"C": [[0.072, 3.684, 10.189], [6.29, 2.919, 1.75], [11.69, 4.095, 1.141], [11.399, 1.206, 11.76], [9.064, 3.075, 10.68], [2.189, 11.934, 10.984], [2.177, 2.549, 0.309], [4.207, 2.185, 9.973], [7.963, 0.56, 0.114], [9.342, 2.369, 1.808], [4.824, 0.577, 0.263]], "Si": [[10.222, 10.259, 1.396], [6.767, 9.763, 2.203], [8.961, 9.43, 11.627], [9.561, 6.792, 2.112], [2.929, 4.307, 0.491], [0.314, 2.879, 11.899], [1.08, 5.1, 1.823], [3.002, 9.168, 8.671], [7.536, 11.245, 10.949], [3.252, 3.457, 9.022], [0.692, 2.095, 6.717], [4.301, 9.949, 5.432], [6.116, 1.595, 3.11], [5.009, 6.501, 7.916], [11.78, 7.102, 11.035], [3.419, 7.659, 10.527], [7.247, 8.196, 5.543], [5.774, 7.338, 9.974], [9.377, 8.879, 6.116], [5.121, 6.222, 2.86], [7.89, 8.016, 1.093], [4.609, 1.791, 5.044], [11.185, 8.004, 5.058], [8.542, 5.238, 3.513], [2.94, 6.899, 3.508], [2.704, 8.343, 5.264], [0.477, 0.465, 10.336], [1.645, 10.759, 0.302], [1.905, 4.848, 4.006], [6.66, 6.094, 4.629], [10.398, 8.681, 9.982], [10.65, 2.069, 7.7], [0.74, 5.395, 9.813], [3.044, 10.434, 2.163], [8.457, 1.168, 3.001], [10.943, 3.02, 2.555], [4.153, 0.844, 8.631], [1.201, 7.443, 1.945], [3.319, 1.354, 11.436], [10.411, 3.631, 9.471], [8.525, 4.626, 11.674], [2.211, 0.432, 7.285], [10.241, 11.051, 5.868], [8.23, 11.478, 1.651], [2.324, 1.747, 2.064], [5.837, 7.002, 0.783], [6.709, 8.182, 7.874], [6.318, 5.355, 11.095], [6.005, 11.939, 7.646], [4.091, 3.394, 6.733], [4.809, 4.094, 1.927], [9.095, 7.849, 8.232], [5.215, 10.933, 11.503], [8.858, 0.7, 5.157], [1.876, 4.053, 6.177], [2.883, 7.205, 7.259], [10.023, 11.903, 8.006], [1.171, 10.393, 7.724], [0.717, 9.637, 5.529], [5.091, 9.802, 7.629], [10.374, 4.2, 4.564], [11.147, 8.37, 2.722], [3.225, 11.987, 5.285], [2.96, 5.359, 10.421], [9.618, 5.516, 7.969], [11.52, 10.674, 9.289], [4.278, 0.35, 2.042], [11.184, 5.853, 6.091], [5.89, 4.881, 6.553], [3.41, 3.172, 3.5], [7.866, 3.985, 7.442], [7.894, 0.25, 8.903], [8.013, 3.743, 1.752], [1.494, 11.226, 3.938], [6.652, 0.107, 5.425], [11.786, 11.912, 0.995], [3.511, 11.091, 9.924], [6.355, 1.677, 0.261], [6.355, 10.021, 4.453], [1.582, 8.392, 11.915], [5.809, 3.021, 10.505], [0.305, 0.987, 2.916], [10.562, 5.55, 0.424], [9.506, 1.714, 12.011], [1.037, 5.77, 7.501], [1.042, 2.483, 9.054], [4.804, 9.212, 1.038], [9.238, 2.784, 6.009], [7.75, 2.567, 9.374]]}}, "run_times": ["melt and quenches on learned NEPs in LAMMPS, and an anneal on PET-MAD-S 1.6, 6 runs (100 atoms): 2,703 to 3,887 s each on 4 vCPUs (AMD EPYC, Intel Xeon).", "r²SCAN+rVV10 relaxation in VASP, 6 runs (100 atoms): 352 to 1,678 s each on 16 vCPUs (AMD EPYC, Intel Xeon).", "r²SCAN response to a field in VASP, 2 runs (100 atoms): 1,464 to 2,210 s each on 16 vCPUs (AMD EPYC, Intel Xeon).", "r²SCAN+rVV10 force constants in VASP, 2 runs (100 atoms): 431 to 1,082 s each on 16 vCPUs (AMD EPYC).", "r²SCAN+rVV10 elastic constants in VASP, 6 runs (100 atoms): 597 to 1,738 s each on 16 vCPUs (AMD EPYC).", "HSE06 levels in VASP, 4 runs (100 atoms): 67 to 183 s each on 16 vCPUs (AMD EPYC).", "r²SCAN optical spectrum in VASP, 4 runs (100 atoms): 329 to 742 s each on 16 vCPUs (AMD EPYC, Intel Xeon).", "r²SCAN response to a field in VASP, with no result, 2 runs: 83 to 98 s each on 16 vCPUs (AMD EPYC)."]}